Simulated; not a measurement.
{"formula": "CaPt3Ga2", "space_group": "P6/mmm", "property": "surface energy and work function", "of": {"face": "(1 0 -1 0)", "termination": "half a plane of CaPt, with Ga at 1.62 Å beneath it as cut"}, "method": {"name": "r²SCAN on a slab", "program": "dft", "known_error": "In our r²SCAN tests, work functions were 0.2 eV too low on average and up to 0.7 (37 faces of 16 crystals), and five elements' mean surface energies within 21% of measurement; compounds' are untested."}, "notes": ["The surface stress is rough: in our test on one face of a metal, it went from 0.8 to 1.9 N/m with the mesh and the thickness.", "The cut leaves half of one plane on each side, and a face that ends in a whole plane can have very different values.", "The slab is bare and stoichiometric. A learned potential (PET-OMat) chose its cut and starting positions, from which r²SCAN relaxed it. A reconstruction may have been missed, and no other thickness was tried.", "The values leave out spin–orbit coupling."], "values": {"surface_energy_J_per_m2": 1.59, "work_function_eV": 3.37, "tensile_surface_stress_averaged_over_directions_N_per_m": 2.5, "outer_atoms_move_out_from_slab_middle_A": {"Ca": -0.42, "Pt": -0.11}}, "structure": {"cell": {"a": 5.597, "c": 3.936}, "sites": [["Ca", "1a", 0, 0, 0], ["Pt", "3g", 0.5, 0, 0.5], ["Ga", "2c", "1/3", "2/3", 0]], "relaxed_in": "r²SCAN", "starting_structure": "a calculated one from the Open Quantum Materials Database", "slab": {"atoms": 36, "thickness_A": 14.5, "surface_cell": {"a": 6.84, "b": 6.84, "gamma": 70.2}}}, "ground_state": {"method": "r²SCAN", "program": "dft", "energy_above_hull_meV_per_atom": 0, "magnetic_order": "none"}, "notes_on_the_results": {"notes": ["The cut breaks 27.2 Ca–Pt (3.42 Å), 13.6 Ca–Ga (3.23 Å), 9.1 Pt–Ga (2.55 Å), 9.1 Pt–Pt (2.80 Å) and 4.5 Ca–Ca (3.94 Å) bonds per nm², for the two new faces together.", "Another cut of this face gives 1.51 J/m², as the mean of its two sides.", "Another cut of this face gives 1.46 J/m², as the mean of its two sides."]}, "run_times": {"this_property": ["The learned potential PET-OMat, first guess at the structure, which DFT may not use (6 atoms): 10 s on 4 vCPUs (AMD EPYC).", "The learned potential PET-OMat, screening and relaxations of candidate slabs, 3 runs (at most 112 atoms): from 37 s (1 face) to 4.0 min (11 faces) on 16 vCPUs, summing to 5.8 min.", "r²SCAN relaxation in a fixed cell, 7 runs (cell with vacuum): from 20 s (18 atoms, 70 k-points, 5 steps) to 2.9 min (60 atoms, 16 k-points, 5 steps) on 16 vCPUs, summing to 7.5 min.", "r²SCAN single point, 10 runs: from 20 s (18 atoms, 140 k-points, cell with vacuum) to 2.6 min (48 atoms, 60 k-points, cell with vacuum) on 16 vCPUs, summing to 13 min.", "r²SCAN single point, 3 runs (6 atoms): from 17 s (1,700 k-points) to 1.7 min (1,920 k-points) on 4 vCPUs (Intel Xeon), summing to 3.0 min.", "Together these used 7.1 vCPU-hours.", "These runs were for 7 cuts of its faces together."]}}